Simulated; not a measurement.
{"formula": "Fr3Rb2(O2)4", "space_group": "C2/m", "property": "plasma frequency and Fermi velocity", "method": {"name": "r²SCAN+rVV10", "program": "The DFT code and BoltzTraP2 26.3.1", "known_error": "In our tests on 28 metals, its plasma frequencies missed the measured ones by 13% in the median and were mostly too high, most of all in the magnets Fe and FeSn, at 1.7 and 2.6 times the measured."}, "notes": ["BoltzTraP2 interpolated the bands from 1379 irreducible k-points. The sums over the Fermi surface are at 300 K, without spin–orbit coupling. The plasma frequency is Drude's, unscreened. All electrons are taken to have one mean free path λ, which isn't calculated. Correlations that make electrons heavier are left out.", "These are the figures of the magnetic order that is given, and can change much with that order.", "The remaining notes are on the crystal's structure and ground state.", "Nearly all the compounds of Fr from which the hull is built are copies of like elements' compounds, so a missing competing phase is likelier than usual.", "r²SCAN+rVV10 can give a metal moments that are too large, or that the real one lacks, and can choose the wrong order."], "caution": "The crystal's structure or ground state is in some doubt; see the notes after the results.", "structure": {"cell": {"a": 11.198, "b": 9.498, "c": 8.116, "beta": 132.05}, "sites": [["Fr", "2a", 0, 0, 0], ["Fr", "4h", 0, 0.2684, 0.5], ["Rb", "4i", 0.3363, 0, 0.9605], ["O", "4i", 0.1756, 0, 0.5079], ["O", "4i", 0.3264, 0, 0.5907], ["O", "8j", 0.1947, 0.2151, 0]], "relaxed_in": "r²SCAN+rVV10", "starting_structure": "a guess, made by putting other elements into another crystal's structure, with its cell estimated from like compounds, by learned potentials and a fit to DFT's volumes"}, "values": {"plasma_frequency_eV": 0.47, "rms_fermi_velocity_1e5_m_per_s": 0.55, "resistivity_times_mean_free_path_1e-16_ohm_m2": 135, "lowest_plasma_frequency_eV": 0.23, "highest_plasma_frequency_eV": 0.71, "resistivity_times_mean_free_path_along_best_axis_1e-16_ohm_m2": 62.5, "resistivity_times_mean_free_path_along_worst_axis_1e-16_ohm_m2": 411, "spin_polarisation_of_current_percent": -100}, "ground_state": {"method": "r²SCAN+rVV10", "program": "dft", "energy_above_hull_meV_per_atom": 44, "magnetic_order": "ferromagnetic", "kind_of_order_is_decided_in_this_method": false}, "notes_on_the_results": {"notes": ["The plasma frequency is 0.71 eV at 8° from the normal to the ab plane, 0.31 at 8° from a and 0.23 along b, with a root mean square of 0.47.", "The resistivity times λ is 62.5 × 10⁻¹⁶ Ω m² at 6° from the normal to the ab plane, 266 at 6° from a and 411 along b, with a harmonic mean of 135.", "The mean plasma frequency is 0.00 eV for the majority spin and 0.47 eV for the minority spin, which add in squares. In these sums the two spins have 0.00 and 0.67 states per eV and atom. With one relaxation time, the current's spin polarisation is 100%, in favour of the minority spin.", "The remaining notes are on the crystal's structure and ground state.", "The magnetic order is undecided, since the lowest states are too close to rank with confidence.", "The crystal's O₂ or O₃ groups have unpaired electrons, which r²SCAN+rVV10 spreads into a band. The superoxides of K, Rb and Cs are really insulators (Kováčik et al., 2012, arXiv:1206.1423), and this crystal may well be one too."]}, "run_times": {"this_property": ["r²SCAN+rVV10 single point with band energies, 8 runs (13 atoms, 288 k-points, spin-polarised): from 96 s (bands at 185 k-points) to 5.6 min (bands at 690 k-points) on 16 vCPUs (Intel Xeon), summing to 25 min.", "BoltzTraP2, band interpolation and Boltzmann transport, 4 runs (13 atoms, 8 bands): from 5 s (76 irreducible k-points) to 12 s (1,379 irreducible k-points) on 4 vCPUs (AMD EPYC), summing to 28 s.", "Together these used 6.7 vCPU-hours."]}}